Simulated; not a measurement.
{"formula": "La2NiRh2", "space_group": "Immm", "property": "relaxed structure and formation energy", "method": {"name": "r²SCAN", "program": "dft", "known_error": "On alloys and other crystals with few anions or none in our tests, it missed measured formation enthalpies by 0.05 eV per atom and volumes by 1.5% on average. Its competing phases and elements may have used any of our builds. Put on one zero, their energies agreed within 0.13 meV per atom in nine of ten, but about one magnetic run in fifty ended in another state."}, "notes": ["A learned potential took the relaxation's first steps, and DFT finished it. No distortion of lower symmetry was looked for, except any that an order of spins or orbitals brings, so the crystal may be unstable against one.", "The hull is built from a list of measured and predicted phases of these elements, in the same method. Most of those were relaxed by a learned potential and then loosely by DFT, which in a few left the potential's cell as it was.", "In our tests the cohesive energies of 22 transition metals missed by 0.4 eV per atom on average, and a compound carries its elements' errors in proportion.", "The states at the Fermi level are averaged over about 0.1 eV.", "The formation energy is relative to double hcp La, ferromagnetic fcc Ni and fcc Rh.", "Our list of phases has no other structure of this formula, so none was compared."], "values": {"formation_energy_eV_per_atom": -0.59, "energy_above_hull_meV_per_atom": 74, "cohesive_energy_eV_per_atom": 5.27, "band_gap_eV": 0.0, "states_at_fermi_level_per_eV_per_atom": 0.49, "unenhanced_sommerfeld_coefficient_mJ_per_K2_per_mol_of_atoms": 1.16, "density_g_per_cm3": 8.69, "volume_Å3_per_atom": 20.74, "magnetic_order": "none", "dimensions_of_bonding": 3, "is_polar": false, "nearest_neighbours_Å": {"Ni–Rh": 2.56, "La–Rh": 2.89}, "neighbours": {"La": "6 Rh (2 at 2.89 and 4 at 3.10 Å), 4 Ni (2 at 3.31 and 2 at 3.33 Å) and 5 La (1 at 3.35 and 4 at 3.68 Å)", "Ni": "4 Rh at 2.56 Å and 8 La (4 at 3.31 and 4 at 3.33 Å) [icosahedron]", "Rh": "2 Ni at 2.56 Å, 2 Rh at 2.77 and 2.94 Å and 6 La (2 at 2.89 and 4 at 3.10 Å)"}, "lowest_mixture_of_other_formulas": [{"formula": "LaRh", "space_group": "P6_3/mmc", "share_of_atoms": 0.6, "formation_energy_eV_per_atom": -0.812, "structure_is_from": "Alexandria"}, {"formula": "LaNi5", "space_group": "P6/mmm", "share_of_atoms": 0.2, "formation_energy_eV_per_atom": -0.235, "structure_is_from": "the Materials Project"}, {"formula": "La2NiRh3", "space_group": "R-3m", "share_of_atoms": 0.2, "formation_energy_eV_per_atom": -0.65, "structure_is_by_analogy": true}], "energy_above_that_mixture_meV_per_atom": 74}, "structure": {"cell": {"a": 4.316, "b": 5.709, "c": 8.415}, "sites": [["La", "4i", 0, 0, 0.301], ["Ni", "2b", 0, 0.5, 0.5], ["Rh", "4g", 0, 0.2426, 0]], "relaxed_in": "r²SCAN", "before_relaxation": {"source": "a calculated one from the Alexandria database", "space_group": "Immm", "cell": {"a": 4.348, "b": 5.749, "c": 8.455}, "sites": [["La", "4i", 0, 0, 0.3], ["Ni", "2b", 0, 0.5, 0.5], ["Rh", "4g", 0, 0.2465, 0]]}}, "notes_on_the_results": {"notes": ["No lower state came from starting with parallel or opposed spins. The first, coarse run had moments, which died in the relaxation."]}, "run_times": {"relaxation_and_ground_state": ["The learned potential PET-OMat, first guess at the structure, which DFT may not use (5 atoms): 12 s on 4 vCPUs (Intel Xeon).", "r²SCAN single point, 9 runs: from 9 s (5 atoms, 288 k-points, light settings) to 31 s (5 atoms, 864 k-points) on 4 vCPUs (Intel Xeon), summing to 2.6 min.", "r²SCAN single point, 3 runs (10 atoms, spin-polarised, light settings): from 14 s (180 k-points) to 25 s (192 k-points) on 16 vCPUs (Intel Xeon), summing to 55 s.", "r²SCAN relaxation, 2 runs (5 atoms, 432 k-points, spin-polarised, 5 steps): 14 to 29 s each on 16 vCPUs (Intel Xeon).", "r²SCAN single point with band energies (5 atoms, 576 k-points, bands at 348 k-points): 38 s on 4 vCPUs (Intel Xeon).", "Together these used 40 vCPU-minutes."]}}